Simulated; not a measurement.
{"formula": "CaCuP2O7", "space_group": "P2_1/c", "property": "formation and cohesive energy", "units": {"formation energy": "eV per atom", "cohesive energy": "eV per atom"}, "notes": ["The measured volume is a single paper's, mostly at room temperature, and other papers' can differ from it by 1 or 2%.", "These energies are for 0 K, without zero-point motion, and without spin–orbit coupling unless their method names it.", "The starting structure is a measured one from the Crystallography Open Database, with 44 atoms in the primitive cell.", "The ground states with a U are in r²SCAN+U (U = 3 eV on Cu).", "Each ground state has the lowest of a few collinear magnetic orders, which needn't be the real crystal's.", "A method without structure_from relaxed the crystal itself. Its time sums all of its runs on this crystal, with any search of magnetic orders. A method with structure_from starts from that ground state, whose runs its time leaves out, and so does one with relaxed_again_from, which then relaxes the crystal by its own method. Runs on elements and free atoms, which many crystals share, are mostly left out too. Machines differ, so like runs' times can differ severalfold. K-points are counted before symmetry."], "calculated": {"the local density approximation": [{"method": "LDA", "program": "dft", "notes": ["Its PAW files were made for PBE, and in tests two programs' LDA formation energies typically differed by 0.01 eV per atom, and by 0.02 in oxides."], "values": {"formation energy": -2.504}, "volume_above_measured_percent": -4.9, "magnetic_order": "antiferromagnetic", "vCPU_hours": 3.8, "longest_run": "LDA single point with band energies (44 atoms, 105 k-points, bands at 173 k-points, spin-polarised): 3.5 min on 16 vCPUs (Intel Xeon)"}], "GGAs": [{"method": "BLYP", "program": "dft", "values": {"formation energy": -2.21}, "volume_above_measured_percent": 8.6, "magnetic_order": "antiferromagnetic", "vCPU_hours": 3.6, "longest_run": "BLYP single point (44 atoms, 72 k-points, spin-polarised): 1.9 min on 16 vCPUs (Intel Xeon)"}, {"method": "PBE", "program": "dft", "values": {"formation energy": -2.17}, "volume_above_measured_percent": 4.7, "magnetic_order": "antiferromagnetic", "vCPU_hours": 3.3, "longest_run": "PBE relaxation (44 atoms, 36 k-points, spin-polarised, 7 steps): 92 s on 16 vCPUs (AMD EPYC)"}, {"method": "PBEsol", "program": "dft", "values": {"formation energy": -2.253}, "volume_above_measured_percent": -0.4, "magnetic_order": "antiferromagnetic", "vCPU_hours": 4.0, "longest_run": "PBEsol single point with band energies (44 atoms, 72 k-points, bands at 154 k-points, spin-polarised): 2.4 min on 16 vCPUs (AMD EPYC)"}, {"method": "revPBE", "program": "dft", "values": {"formation energy": -2.028}, "volume_above_measured_percent": 9.1, "magnetic_order": "antiferromagnetic", "vCPU_hours": 4.3, "longest_run": "revPBE single point with band energies (44 atoms, 72 k-points, bands at 156 k-points, spin-polarised): 4.0 min on 16 vCPUs (Intel Xeon)"}, {"method": "RPBE", "program": "dft", "values": {"formation energy": -2.021}, "volume_above_measured_percent": 10.4, "magnetic_order": "antiferromagnetic", "vCPU_hours": 3.2, "longest_run": "RPBE single point with band energies (44 atoms, 72 k-points, bands at 156 k-points, spin-polarised): 88 s on 16 vCPUs (AMD EPYC)"}], "GGAs with dispersion forces": [{"method": "PBE+D3", "program": "dft", "values": {"formation energy": -2.212}, "volume_above_measured_percent": 0.5, "magnetic_order": "antiferromagnetic", "vCPU_hours": 4.3, "longest_run": "PBE+D3 single point with band energies (44 atoms, 72 k-points, bands at 128 k-points, spin-polarised): 2.9 min on 16 vCPUs (AMD EPYC)"}, {"method": "revPBE+D3", "program": "dft", "values": {"formation energy": -2.108}, "volume_above_measured_percent": 0.2, "magnetic_order": "antiferromagnetic", "vCPU_hours": 4.3, "longest_run": "revPBE+D3 single point with band energies (44 atoms, 72 k-points, bands at 92 k-points, spin-polarised): 3.4 min on 16 vCPUs (AMD EPYC)"}], "meta-GGAs": [{"method": "r²SCAN", "program": "dft", "values": {"formation energy": -2.419, "cohesive energy": 5.39}, "volume_above_measured_percent": -0.1, "magnetic_order": "antiferromagnetic", "vCPU_hours": 3.4, "longest_run": "r²SCAN single point with band energies (44 atoms, 72 k-points, bands at 79 k-points, spin-polarised): 2.2 min on 16 vCPUs (Intel Xeon)"}, {"method": "r²SCAN+D3", "program": "dft", "values": {"formation energy": -2.444}, "volume_above_measured_percent": -1.8, "magnetic_order": "antiferromagnetic", "vCPU_hours": 3.0, "longest_run": "r²SCAN+D3 single point with band energies (44 atoms, 105 k-points, bands at 52 k-points, spin-polarised): 2.0 min on 16 vCPUs (Intel Xeon)"}, {"method": "r²SCAN+D4", "program": "dft", "values": {"formation energy": -2.451}, "volume_above_measured_percent": -1.5, "magnetic_order": "antiferromagnetic", "vCPU_hours": 4.2, "longest_run": "r²SCAN+D4 single point (44 atoms, 72 k-points, spin-polarised): 5.3 min on 16 vCPUs (Intel Xeon)"}, {"method": "r²SCAN+rVV10", "program": "dft", "values": {"formation energy": -2.463, "cohesive energy": 5.5}, "volume_above_measured_percent": -1.8, "magnetic_order": "antiferromagnetic", "vCPU_hours": 3.7, "longest_run": "r²SCAN+rVV10 single point (44 atoms, 105 k-points, spin-polarised): 2.9 min on 16 vCPUs (AMD EPYC)"}], "functionals with a Hubbard U": [{"method": "r²SCAN+U", "program": "dft", "is_fitted_to_such_measurements": true, "notes": ["The reference energies of O₂, F₂, Cl₂ and each metal with a U, and most values of U, were fitted to measured formation enthalpies, which may have included this crystal's."], "values": {"formation energy": -2.52}, "volume_above_measured_percent": 0.1, "magnetic_order": "antiferromagnetic, undecided", "vCPU_hours": 4.4, "longest_run": "r²SCAN+U search for the lowest filling of the orbitals (44 atoms, 6 k-points, spin-polarised, light settings): 5.5 min on 4 vCPUs (AMD EPYC)", "notes_on_the_results": {"notes": ["Its formation energy is from fcc Ca (space group Fm-3m), Cu's fitted energy, black P (space group Cmce; measured enthalpies usually start from red P or else from white P, which lies higher) and O₂'s fitted energy."]}}], "hybrid functionals": [{"method": "B3LYP", "program": "dft", "values": {"formation energy": -2.403}, "volume_above_measured_percent": 4.8, "magnetic_order": "antiferromagnetic, undecided", "vCPU_hours": 19, "longest_run": "B3LYP single point (44 atoms, 18 k-points, spin-polarised): 15 min on 32 vCPUs (Intel Xeon)"}, {"method": "HSE06", "program": "dft", "values": {"formation energy": -2.349}, "volume_above_measured_percent": 1.9, "magnetic_order": "antiferromagnetic, undecided", "vCPU_hours": 15, "longest_run": "PBEsol+U search for the lowest filling of the orbitals (44 atoms, 6 k-points, spin-polarised, light settings): 6.6 min on 4 vCPUs (Intel Xeon)"}, {"method": "HSE06+D3", "program": "dft", "values": {"formation energy": -2.384}, "volume_above_measured_percent": -2.2, "magnetic_order": "antiferromagnetic, undecided", "vCPU_hours": 20, "longest_run": "HSE06+D3 single point (44 atoms, 18 k-points, spin-polarised): 13 min on 32 vCPUs (AMD EPYC)"}, {"method": "HSEsol", "program": "dft", "values": {"formation energy": -2.424}, "volume_above_measured_percent": -1.6, "magnetic_order": "antiferromagnetic, undecided", "vCPU_hours": 62, "longest_run": "HSEsol relaxation (44 atoms, 18 k-points, spin-polarised, 8 steps): 42 min on 32 vCPUs (AMD EPYC)"}, {"method": "PBE0", "program": "dft", "values": {"formation energy": -2.358}, "volume_above_measured_percent": 1.7, "magnetic_order": "antiferromagnetic, undecided", "vCPU_hours": 15, "longest_run": "PBE0 single point (44 atoms, 18 k-points, spin-polarised): 8.3 min on 32 vCPUs (AMD EPYC)"}, {"method": "r²SCAN0", "program": "dft", "values": {"formation energy": -2.537}, "volume_above_measured_percent": -1.0, "magnetic_order": "antiferromagnetic, undecided", "vCPU_hours": 17, "longest_run": "r²SCAN0 single point (44 atoms, 18 k-points, spin-polarised): 8.0 min on 32 vCPUs (AMD EPYC)"}, {"method": "r²SCANh", "program": "dft", "values": {"formation energy": -2.466}, "volume_above_measured_percent": -0.5, "magnetic_order": "antiferromagnetic, undecided", "vCPU_hours": 13, "longest_run": "PBEsol+U search for the lowest filling of the orbitals (44 atoms, 6 k-points, spin-polarised, light settings): 6.6 min on 4 vCPUs (Intel Xeon)"}]}, "notes_on_the_results": {"notes_on_several_methods": [{"methods": ["LDA", "BLYP", "PBE", "PBEsol", "revPBE", "RPBE", "PBE+D3", "revPBE+D3", "r²SCAN", "r²SCAN+D3", "r²SCAN+D4", "r²SCAN+rVV10", "B3LYP", "HSE06", "HSE06+D3", "HSEsol", "PBE0", "r²SCAN0", "r²SCANh"], "note": "Its formation energy is from fcc Ca (space group Fm-3m), fcc Cu (space group Fm-3m), black P (space group Cmce; measured enthalpies usually start from red P or else from white P, which lies higher) and O₂ molecules."}]}}